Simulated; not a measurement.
{"formula": "Ce2NpZrN4", "space_group": "P2/m", "property": "magnetic ground state among collinear orders", "method": {"name": "r²SCAN", "program": "dft", "known_error": "On compounds of Ce, Yb and the actinides in our tests, it told rightly whether a magnet has a net moment or is an antiferromagnet in 29 of 41, and gave moments to 30 of 43 that have no magnetic order."}, "notes": ["The moments are spins alone, and a site's is that within a sphere whose radius is about 0.4 of its atom's shortest bond.", "A label such as Ce1 counts that element's sites, in the structure's order.", "The values with spin–orbit coupling rest on a further run, with no atom moved and the spins started along c. All the others leave it out. A small change in Ce's spin doesn't show that the coupling matters little.", "r²SCAN leaves the 4f electron of trivalent Ce at the Fermi level, which can make an insulator a metal. A partly filled 4f shell has several states in r²SCAN, and a calculation can end in one that is up to 0.1 eV per atom above the lowest.", "A partly filled 5f shell has several states in r²SCAN, and a calculation can end in one that is up to 0.1 eV per atom above the lowest, with another gap and another ranking of the magnetic orders. In our tests, r²SCAN's volumes for metals with moments on uranium, plutonium or americium ran from 6% too small to 15% too large.", "The moments on neptunium are the spins alone, without the orbital moment, which opposes the spin and is usually as large or larger. The real moments on neptunium, and their order, may be quite different, and in many such metals they vanish.", "DFT can miss strong correlation in the 5f bands of neptunium, so the real states at the Fermi level may be quite different.", "r²SCAN can give a metal moments that are too large, or that the real one lacks, and can choose the wrong order.", "The moment on Ce is the spin alone, without the orbital moment, which opposes the spin and is usually larger."], "caution": "Some of these results are doubtful; see the notes after them.", "structure": {"cell": {"a": 5.975, "b": 3.438, "c": 6.044, "beta": 108.88}, "sites": [["Ce", "1a", 0, 0, 0], ["Ce", "1e", 0.5, 0.5, 0], ["Np", "1f", 0, 0.5, 0.5], ["Zr", "1g", 0.5, 0, 0.5], ["N", "2m", 0.2563, 0, 0.7259], ["N", "2n", 0.2691, 0.5, 0.2781]], "relaxed_in": "r²SCAN", "starting_structure": "a calculated one from the Alexandria database"}, "values": {"magnetic_order": "antiferromagnetic", "kind_of_order_is_decided_in_this_method": false, "net_moment_μB_per_formula_unit": 0.0, "site_moments_μB": {"Ce1": [0.61, -0.61], "Ce2": [0.38, -0.38], "Np": [2.72, -2.72], "N1": [0.06, -0.06], "N2": [0.05, -0.05]}, "with_spin_orbit": {"sizes_of_spin_moments_μB": {"Ce": {"from": 0.01, "to": 0.51}, "Np": 2.5}}, "without_it_on_the_same_k_points": {"sizes_of_spin_moments_μB": {"Ce": {"from": 0.38, "to": 0.61}, "Np": 2.73}}, "list_of_orders": [{"order": "the ground state's order (spins opposed in none of the Np–Np pairs at 3.43 Å, all at 5.97 Å, none at 6.04 Å and half of the Ce1–Ce2 pairs at 3.44 Å)", "energy_meV_per_magnetic_atom": -2.9}, {"order": "spins opposed in none of the Np–Np pairs at 3.43 Å, none at 5.97 Å, all at 6.04 Å and all of the Ce1–Ce2 pairs at 3.44 Å", "energy_meV_per_magnetic_atom": -2.1}, {"order": "spins opposed in none of the Np–Np pairs at 3.43 Å, all at 5.97 Å and all at 6.04 Å (0.4 μB on only half of the Ce)", "energy_meV_per_magnetic_atom": -1.4}, {"order": "parallel spins (0.4 μB on Ce)", "energy_meV_per_magnetic_atom": 0}, {"order": "spins opposed in all of the Np–Np pairs at 3.43 Å, none at 5.97 Å and none at 6.04 Å (0.3 μB on only half of the Ce)", "energy_meV_per_magnetic_atom": 8.0}]}, "ground_state": {"method": "r²SCAN", "program": "dft", "energy_above_hull_meV_per_atom": 5}, "notes_on_the_results": {"notes": ["By their coarse meshes of k-points, the list's energies can be several meV off.", "The magnetic order is undecided, since the lowest states are too close to rank with confidence. One of them has a net moment of 3.4 μB per formula unit, and the values are for another. Np spins are parallel out to 3.44 Å, and opposed in all of the Np–Np pairs at 5.97 Å and in none at 6.04 Å. Ce spins are parallel out to 3.44 Å, and opposed in all of the Ce1–Ce1 pairs at 5.97 Å and in none at 6.04 Å. That leaves out the Ce atoms with smaller moments. The spins form alternating (100) layers, 5.7 Å apart.", "This is the lowest state found from 15 collinear starts. The list's distances and energies, per magnetic atom, are from rougher runs with fewer k-points, on the structure relaxed from parallel spins. With the two compared states relaxed and with the full k-points, this state lies 2.7 meV per magnetic atom below parallel spins. The list leaves out further states, from −0.3 up. The atoms that count as magnetic here are half of the Ce and all of the Np."]}}